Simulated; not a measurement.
{"formula": "K3LaSb2Te6", "space_group": "C2/m", "property": "electric field gradients and quadrupole couplings", "method": {"name": "r²SCAN+rVV10", "program": "dft", "known_error": "In our tests on 74 crystals, 83 quadrupole couplings of various elements lay typically 10% from the measured ones, and within 25% four times in five, though small ones can be far off."}, "notes": ["The gradients are for atoms at rest. Vzz is the tensor's principal value of largest size. A coupling is the size of eQVzz/h, for the isotope's tabulated quadrupole moment Q (Stone, IAEA, INDC(NDS)-0833, 2021). A site's number counts its element's sites in the structure's order.", "Spin–orbit coupling is left out, which can move the gradients at and beside Sb and Te. In our tests it moved some heavy elements' by next to nothing, and Bi's in Bi₂Se₃ by over half.", "The remaining notes are on the crystal's structure and ground state.", "The gap in r²SCAN+rVV10 is typically 20 to 30% too narrow, by our tests.", "With spin–orbit coupling a gap in r²SCAN+rVV10 is usually too narrow, so it needn't be nearer the real one than the gap without."], "structure": {"cell": {"a": 7.869, "b": 13.634, "c": 8.537, "beta": 107.96}, "sites": [["K", "2a", 0, 0, 0], ["K", "4g", 0, 0.3365, 0], ["La", "2d", 0, 0.5, 0.5], ["Sb", "4h", 0, 0.1673, 0.5], ["Te", "4i", 0.2245, 0, 0.7119], ["Te", "8j", 0.2443, 0.3267, 0.7128]], "relaxed_in": "r²SCAN+rVV10", "starting_structure": "a calculated one from the Alexandria database"}, "values": {"sites": {"K1": {"Vzz_1e21_V_per_m2": -1.34, "asymmetry": 0.08, "isotope": "39K", "quadrupole_coupling_size_MHz": 1.95, "highest_NQR_line_MHz": 0.975}, "K2": {"Vzz_1e21_V_per_m2": -1.03, "asymmetry": 0.36, "isotope": "39K", "quadrupole_coupling_size_MHz": 1.5, "highest_NQR_line_MHz": 0.767}, "La": {"Vzz_1e21_V_per_m2": 3.53, "asymmetry": 0.06, "isotope": "139La", "quadrupole_coupling_size_MHz": 17.6, "highest_NQR_line_MHz": 3.77}, "Sb": {"Vzz_1e21_V_per_m2": -1.67, "asymmetry": 0.09, "Vzz_axis": "at 56° to its shortest bond (to Te)", "isotope": "121Sb", "quadrupole_coupling_size_MHz": 21.9, "highest_NQR_line_MHz": 6.55}, "Te1": {"Vzz_1e21_V_per_m2": -26.2, "asymmetry": 0.19}, "Te2": {"Vzz_1e21_V_per_m2": -26.8, "asymmetry": 0.17}}}, "ground_state": {"method": "r²SCAN+rVV10", "program": "dft", "energy_above_hull_meV_per_atom": 10, "magnetic_order": "none"}, "notes_on_the_results": {"notes": ["By Löwdin's projections, Sb's p orbital along the axis of Vzz holds 0.87 electrons, and the two across it 0.85 each on average. These counts move charge from anions to cations, so they compare only between sites with like neighbours, and to about 0.03 electron. In our tests an imbalance of under 0.2 electron followed the gradient poorly."]}, "run_times": {"this_property": ["r²SCAN+rVV10 single point with electric field gradients (12 atoms, 100 k-points): 15 s on 16 vCPUs (Intel Xeon).", "r²SCAN+rVV10 single point (12 atoms, 100 k-points): 23 s on 16 vCPUs (Intel Xeon).", "Together these used 10 vCPU-minutes."]}}